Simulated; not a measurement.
{"formula": "BaPuO3", "space_group": "Pnma", "property": "a calculation that gave no result", "of": {"calculation": "the phonons' Boltzmann equation", "settings": {"functional": "r2SCAN", "temperature": 300, "grain": 100}}, "method": {"name": "the phonons' Boltzmann equation, for the crystal as relaxed in r²SCAN", "program": "dft"}, "notes": ["The remaining notes are on the crystal's structure and ground state.", "A partly filled 5f shell has several states in r²SCAN, and a calculation can end in one that is up to 0.1 eV per atom above the lowest, with another gap and another ranking of the magnetic orders.", "r²SCAN puts the filled 5f levels of plutonium too high and the empty ones too low, so the real gap may be much wider than r²SCAN's, as it was by 1.5 to 2 eV in our tests of three dioxides.", "r²SCAN can choose the wrong magnetic order, or give one to a crystal that really has none."], "caution": "The crystal's structure or ground state is in some doubt; see the notes after the results.", "structure": {"cell": {"a": 6.188, "b": 8.759, "c": 6.216}, "sites": [["Ba", "4c", 0.0169, 0.25, 0.4905], ["Pu", "4a", 0, 0, 0], ["O", "4c", 0.4846, 0.25, 0.5722], ["O", "8d", 0.2323, 0.5428, 0.731]], "relaxed_in": "r²SCAN", "starting_structure": "a measured one from the Crystallography Open Database"}, "ground_state": {"method": "r²SCAN", "program": "dft", "energy_above_hull_meV_per_atom": 0, "magnetic_order": "ferromagnetic", "kind_of_order_is_decided_in_this_method": false}, "notes_on_the_results": {"notes": ["It was stopped before it finished.", "The remaining notes are on the crystal's structure and ground state.", "The ground state's moments on plutonium are the spins alone, without the orbital moments that spin–orbit coupling brings. The real moments on plutonium, and their order, may be quite different, or they may vanish.", "The magnetic order is undecided, since the lowest states are too close to rank with confidence.", "The gap depends on the order: in r²SCAN and on the same k-points, another state, with opposed spins and no net moment, has a gap that is 0.06 eV wider."]}, "run_times": {"this_calculation": ["Drawing of randomly displaced supercells: 2 s on 4 vCPUs (AMD EPYC).", "PBEsol+U single point, 5 runs (20 atoms, spin-polarised): from 13 s (3×3×3 k-mesh, light settings) to 63 s (108 k-points) on 4 vCPUs (AMD EPYC), summing to 2.4 min.", "PBEsol+U search for the lowest filling of the orbitals, 2 runs (20 atoms, 8 k-points, spin-polarised, light settings): 12 s to 3.4 min each on 4 vCPUs (AMD EPYC).", "r²SCAN single point, with its SCF unconverged, 68 runs (spin-polarised): from 15 min (60 atoms, 24 k-points) to 80 min (100 atoms, 18 k-points) on 16 vCPUs, summing to 42 h.", "r²SCAN single point, 2 runs (60 atoms, 2×2×2 k-mesh, spin-polarised): 34 to 43 min each on 16 vCPUs (AMD EPYC).", "r²SCAN single point, 21 runs (spin-polarised): from 17 min (60 atoms, 18 k-points) to 4.6 h (100 atoms, 12 k-points) on 32 vCPUs (AMD EPYC), summing to 19 h.", "PBEsol+U relaxation (20 atoms, 36 k-points, spin-polarised, 6 steps): 81 s on 16 vCPUs (AMD EPYC).", "PBEsol+U single point with band energies, 2 runs (20 atoms, 108 k-points, spin-polarised): 23 s (bands at 4 k-points) and 40 s (bands at 66 k-points) on 16 vCPUs (AMD EPYC).", "PBEsol+U DFPT permittivity and Born charges with their ground state (20 atoms, 54 k-points, 96-point k-mesh for the field's response in a reduced basis, spin-polarised): 4.2 min on 16 vCPUs (AMD EPYC).", "Together these used 1298 vCPU-hours."]}}